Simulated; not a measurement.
{"formula": "GdAs", "space_group": "Fm-3m", "property": "relaxed structure and ground state", "method": {"name": "AM05", "program": "VASP 6.6.1", "in_general": "The crystal is relaxed with density functional theory in VASP, a plane-wave PAW code, using AM05, a GGA functional, with spin. DFT starts from a learned potential's guess (PET-MAD or PET-OMat) where that lies near the starting structure, and from the starting structure too where the guess goes far. A few collinear magnetic orders are tried wherever a moment survives, and the relaxation keeps the starting symmetry unless such an order lowers it. All this is at 0 K, for perfectly ordered crystals, without zero-point energy, spin–orbit coupling, a Hubbard U or long-range dispersion forces. VASP gives the energies, forces and stresses, and our own optimiser moves the atoms and the cell, with the stress corrected for the finite cutoff."}, "caution": "Some of these results are doubtful; see the notes after them.", "values": {"volume_Å3_per_atom": 24.51, "density_g_per_cm3": 7.87, "formation_energy_eV_per_atom": -1.532, "band_gap_eV": 0.0, "magnetic_order": "ferromagnetic", "net_spin_moment_μB_per_formula_unit": 6.98, "largest_atomic_spin_moment_μB": 6.93}, "structure": {"cell": {"a": 5.809}, "sites": [["Gd", "4a", 0, 0, 0], ["As", "4b", 0.5, 0.5, 0.5]], "relaxed_in": "AM05", "starting_structure": "a measured one from the Crystallography Open Database", "before_relaxation": {"space_group": "Fm-3m", "cell": {"a": 5.854}, "sites": [["Gd", "4a", 0, 0, 0], ["As", "4b", 0.5, 0.5, 0.5]]}}, "measured": ["Measured at an unlisted temperature: a = 5.854 Å (Wyckoff, Crystal Structures, volume 1, 1963; COD 9008637). The relaxed volume is 2.3% smaller."], "notes_on_the_results": {"notes": ["Relaxed GdAs: space group Fm-3m, 2 atoms in the primitive cell, 24.51 Å³ per atom, 7.87 g/cm³", "Neighbours: Gd has 6 As at 2.90 Å [GdAs₆ octahedron]. As has 6 Gd at 2.90 Å.", "Formation energy: −1.532 eV per atom, from hcp Gd (space group P6_3/mmc, antiferromagnetic in AM05, unlike the real metal) and grey As (space group R-3m).", "Magnetism: undecided, since the lowest states are too close to rank with confidence. One has opposed spins and no net moment, and the results here are for another, which is ferromagnetic, with a net moment of 6.98 μB per formula unit (μ₀M = 1.660 T). The moments within atomic spheres, whose radii are about 0.4 of each atom's shortest bond and so grow with it, are Gd 6.93, As −0.06 μB.", "This is the lowest state found from four collinear starts. On the structure relaxed from parallel spins, rougher runs with fewer k-points give the states these energies in meV per Gd, by the share of Gd–Gd pairs that are opposed: parallel, 0; half at 4.11 Å and all at 5.81 Å, +0.2; 2/3 at 4.11 Å and none at 5.81 Å, +0.7; 2/3 at 4.11 Å and 1/3 at 5.81 Å, +2.7. With each relaxed and with the full k-points, the best other state lies 0.9 meV per Gd higher.", "Band gap (AM05): none, so it is a metal. Its electrons could fill whole bands, but these overlap the next by at least 1.23 eV. The density of states at the Fermi level, averaged over about 0.1 eV, is 0.10 per eV per atom. Its spin polarisation is 33%, in favour of the majority spin."]}, "run_times": {"this_calculation": ["VASP, AM05 single point, 7 runs (spin-polarised): from 13 s (2 atoms, 9×9×9 k-mesh, light settings) to 5.3 min (8 atoms, 864 k-points) on 16 vCPUs, summing to 10 min.", "The learned potential PET-OMat, finite-difference Hessian to precondition DFT's relaxation, 4 runs: from 7 s to 9 s (both of those: 2 atoms) on 4 vCPUs (AMD EPYC), summing to 32 s.", "VASP, AM05 relaxation, 4 runs (spin-polarised): from 60 s (2 atoms, 1,024 k-points, 3 steps) to 9.1 min (4 atoms, 1,728 k-points, 5 steps) on 16 vCPUs, summing to 14 min.", "VASP, AM05 single point with band energies (2 atoms, 3,456 k-points, bands at 96 k-points, spin-polarised): 35 s on 16 vCPUs (Intel Xeon).", "Together these used 6.7 vCPU-hours."]}}